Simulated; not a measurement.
{"film": "amorphous In–Zn oxide (In:Zn = 2:1)", "defect": "one added H", "method": "Plane-wave PAW DFT in VASP 6.6.1, with the potentials In_d, Ga_d_GW, Zn, O and H, at 450 eV, in a periodic amorphous cell of about 72 metal atoms, made self-consistent at the one k-point (¼, ¼, ¼). Each run begins with a rough one in PBEsol, which in a charged cell gives a BRMIX warning, as it starts from neutral atoms. Every run is a single point at a structure that r²SCAN relaxed in our DFT code, in a cell that a learned potential had quenched. A defect's structure is a minimum from a search about one site. It needn't be the lowest there, nor its charge the stable one. The cell has one defect for about 100 O, and a uniform background cancels any charge. Its O are matched to the perfect film's by the least movement, which also names any vacant site, and a distance from the defect is from the nearest of that site and its H. r²SCAN and LAK are meta-GGAs, and HSE06 is a screened hybrid. A quadrupole coupling, as NMR sees it, is C_Q = eQV_zz/h, where V_zz is the largest principal value in size of the electric field gradient at the nucleus, with the atoms at rest and no spin. η is that tensor's asymmetry, from 0 to 1, and near 1 the sign of C_Q means little. Q is 2.85783 for ²H, −25.58 for ¹⁷O, 772 for ¹¹⁵In, 107 for ⁷¹Ga and 122 for ⁶⁷Zn, in mb (Pyykkö, Mol. Phys. 116, 1328, 2018), the last good to 8%. The cores are frozen, so their polarisation is left out. The atoms described are any H, any hydroxyl's O, the nearest metal to any H on metal and, where electrons are trapped, the nearby metal or pair of metals whose spheres gain most s electrons in r²SCAN. Beside an H, those must also match the metals that hold the electrons in our DFT code. If that leaves no O or no metal, the most changed one is added, which is that within 4 Å whose 1s level the defect moves most, up or down. In, Ga and Zn count as bonded to O within 2.65, 2.35 and 2.5 Å, and to H within 2.45, 2.2 and 2.25, and H to O within 1.3.", "film's_making": "The film is modelled by 8 cubic, periodic and stoichiometric cells of 168 atoms, with no surface and no hydrogen of their own. A learned potential cooled each from a melt, at 30 K/ps from 1,900 to 700 K, at no pressure. Most compositions were cooled more slowly, but those like this one then tend to crystallise. r²SCAN relaxed the cells to zero pressure, though a cube keeps a shear stress of about 1 GPa, and aged them: it put a vacancy (neutral, and +2) or a proton at each O, or a hydride beside each metal atom, relaxed, undid that and relaxed again, and kept any form that was over 0.04 eV lower with no O–O or metal–metal bond. A wider search can still find lower ones. A sputtered or ALD film isn't made so, and its structure may differ.", "known_errors": "Against PySCF's r²SCAN with all electrons in 11 small molecules, the gradients at In, Ga and Zn were on average 10 to 12% too small with the usual potentials, and 2 to 4% with semicore ones, which free the next s and p shells. With either they were about 4% too small at O, and 3% too large at H. In four cells of amorphous InGaZnO₄, semicore potentials raised In's by 10%, Ga's by 9% and Zn's by 4%. No value here is corrected for that. In five defects' cells with the usual potentials, a cutoff of 600 eV or four k-points moved an element's in r²SCAN by under 1% on average. No larger cell was tried, and no second code has repeated a film.", "lab_check": "Against seven measured couplings of Zn, Ga and O in crystalline oxides and hydroxides, r²SCAN's median miss was 20%, which misses our bar of 15%, LAK's 20% and HSE06's 18%. r²SCAN's were 20 to 26% too small at three Ga, 43% at the one Zn, and up to 17% too large at three O. With semicore potentials, which we tried afterwards, its median miss was 18%. We found none at In or H, or in a film.", "series": "Quadrupole couplings: added H atoms in amorphous In–Zn oxide (In:Zn = 2:1)", "cell": {"name": "cell 4, site 160", "atoms_with_no_defect": "In48 Zn24 O96", "side_Å": 13.02, "film's_density_g/cm³": 6.48}, "charge": "−1", "hydrogen_is": "H on metal", "atoms_within_4_Å_of_the_defect_or_described_below,_by_their_numbers_in_this_cell,_xyz_in_Å": "H 168: 0.00 0.00 0.00; In 6: -1.56 -0.93 -0.81; In 35: 1.69 0.36 1.13; O 73: -2.26 0.88 0.89; O 102: 2.41 0.56 -0.88; O 166: 0.02 -1.74 -2.02; O 77: 0.08 0.98 2.51; In 43: -1.39 -0.57 2.42; O 92: -1.75 -2.02 0.99; In 47: -0.81 2.55 1.25; Zn 51: 1.32 2.42 -1.10; In 21: 1.48 -0.25 -2.65; O 160: 1.29 2.68 0.81; O 101: 1.66 -1.53 2.11; O 81: -2.37 0.65 -2.26; O 165: 0.79 1.84 -2.78; O 94: -1.31 3.10 -0.74; Zn 71: 0.92 -3.17 1.39; Zn 60: -1.05 1.33 -3.43", "about_this_form": ["This form came from a search for H on metal, which usually isn't the lowest at this charge: in r²SCAN a hydroxyl beside a metal–metal bond is often lower.", "The film doesn't go back once this defect is undone, so its changes include a lasting rearrangement."], "nuclei": [{"nucleus": "²H of atom 168", "is": "an H on metal", "neighbours_(and_how_many_O_each_metal_has)": "In at 1.99 Å (5 O), In at 2.06 Å (5 O); nearest O at 2.58 and 2.63 Å", "C_Q_MHz": {"r²SCAN": 0.044, "LAK": 0.046, "HSE06": 0.046}, "η": {"r²SCAN": 0.07, "LAK": 0.08, "HSE06": 0.06}}, {"nucleus": "¹⁷O of atom 92", "is": "the most changed O within 4 Å", "neighbours_(and_how_many_O_each_metal_has)": "In at 2.06 Å (5 O), In at 2.12 Å (5 O), In at 2.20 Å (6 O)", "from_the_defect_Å": 2.85, "in_the_perfect_film": "In at 2.07 Å (5 O), Zn at 2.10 Å (5 O), In at 2.10 Å (5 O)", "moved_from_there_Å": 0.62, "in_the_perfect_film_in_r²SCAN": {"C_Q_MHz": -1.31, "η": 0.94}, "C_Q_MHz": {"r²SCAN": 4.63, "LAK": 4.25, "HSE06": 4.95}, "η": {"r²SCAN": 0.24, "LAK": 0.26, "HSE06": 0.26}}, {"nucleus": "¹¹⁵In of atom 6", "is": "the nearest metal to an H on metal", "neighbours": "O at 2.10, 2.12, 2.15, 2.29 and 2.58 Å; H at 1.99 Å; nearest metal In at 3.25 Å", "from_the_defect_Å": 1.99, "in_the_perfect_film": "O at 2.05, 2.10, 2.11, 2.21 and 2.28 Å; nearest metal Zn at 3.27 Å", "moved_from_there_Å": 0.26, "in_the_perfect_film_in_r²SCAN": {"C_Q_MHz": 269, "η": 0.34}, "C_Q_MHz": {"r²SCAN": 238, "LAK": 234, "HSE06": 247}, "η": {"r²SCAN": 0.46, "LAK": 0.47, "HSE06": 0.44}}], "other_atoms_within_4_Å": {"columns": "the atom (and its neighbours), its distance from the defect in Å, C_Q in MHz in the perfect film in r²SCAN, the same here in r²SCAN, LAK and HSE06, and η here in r²SCAN", "rows": ["In 35 (5 O and 1 H, was 5 O) 2.06 163 146 144 153 0.74", "O 73 (In5, was In4) 2.58 4.35 1.07 1.08 1.06 0.39", "O 102 (In2Zn2) 2.63 3.42 2.79 2.52 2.98 0.85", "O 166 (In3Zn, was In2Zn) 2.67 3.80 -3.42 -3.25 -3.63 0.83", "O 77 (In3Zn, was In3) 2.70 5.20 2.00 1.93 2.07 0.72", "In 43 (5 O) 2.85 102 154 154 161 0.55", "In 47 (5 O) 2.95 -278 -147 -145 -155 0.70", "Zn 51 (4 O, was 5 O) 2.96 -24.9 -36.6 -36.9 -38.3 0.85", "In 21 (6 O) 3.05 -71 99 99 106 0.09", "O 160 (In3Zn, was In4Zn) 3.09 1.82 1.13 1.09 1.26 0.38", "O 101 (In2Zn2) 3.09 1.87 2.21 2.08 2.34 0.48", "O 81 (In2Zn2) 3.34 -2.03 1.76 1.73 1.83 0.83", "O 165 (InZn3) 3.43 -2.39 2.47 2.26 2.60 0.78", "O 94 (In2Zn, was In2Zn2) 3.45 -2.60 3.22 3.02 3.38 0.22", "Zn 71 (4 O, was 5 O) 3.58 18.1 -23.8 -24.1 -24.9 0.61", "Zn 60 (4 O) 3.83 21.4 23.4 23.9 23.7 0.28"]}, "run_times": ["r²SCAN ground state, with core levels and field gradients, in VASP, 2 runs (168 to 169 atoms): 707 to 718 s each on 16 vCPUs (AMD EPYC).", "LAK ground state, with core levels and field gradients, in VASP (169 atoms): 617 s on 16 vCPUs (AMD EPYC).", "HSE06 ground state, with core levels and field gradients, in VASP (169 atoms): 2,284 s on 16 vCPUs (Intel Xeon)."]}